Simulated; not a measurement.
{"formula": "In3AsSe2S", "space_group": "Pmn2_1", "property": "piezoelectric response", "method": {"name": "r²SCAN+rVV10, from the Berry phases and stresses of strained cells, the Born charges and the vibrations at Γ, at 0 K, with the response to a field in r²SCAN", "program": "dft", "known_error": "In our tests of r²SCAN on three crystals like wurtzite, d₃₃ was 2 to 20% from the measured one, and a soft crystal's coefficients, or those whose electrons' and atoms' parts largely cancel, can be much further off."}, "notes": ["The coefficients are the independent ones of one domain, in Voigt's notation, with x along a and y in the plane of a and b. e is for a held strain, and d for a free crystal. Both change sign in the inverted crystal."], "caution": "Some of these results are doubtful; see the notes after them.", "values": {"largest_longitudinal_e_C_per_m2": 0.27, "largest_longitudinal_d_pC_per_N": 6.7, "largest_shear_d_pC_per_N": 14.9, "size_of_hydrostatic_d_pC_per_N": 0.7, "largest_longitudinal_g_mV_m_per_N": 70.5, "largest_thickness_coupling_k2_percent": 1.4, "largest_shear_thickness_coupling_k2_percent": 4.4, "largest_clamped_film_e31f_C_per_m2": 0.26, "largest_harvesting_figure_GPa": 0.74, "e_C_per_m2": {"e15": -0.16, "e24": -0.29, "e31": 0.08, "e32": -0.15, "e33": 0.01}, "d_pC_per_N": {"d15": -7.0, "d24": -14.9, "d31": 1.0, "d32": -3.3, "d33": 1.6}, "elastic_constants_GPa": {"C11": 76.0, "C12": 8.7, "C13": 21.9, "C22": 58.2, "C23": 22.7, "C33": 40.0, "C44": 19.2, "C55": 22.7, "C66": 5.1}}, "structure": {"cell": {"a": 4.116, "b": 16.499, "c": 5.856}, "sites": [["In", "2a", 0, 0.0679, 0], ["In", "2a", 0, 0.5658, 0.0231], ["In", "2a", 0, 0.8007, 0.0222], ["As", "2a", 0, 0.9323, 0.7688], ["Se", "2a", 0, 0.4264, 0.8072], ["Se", "2a", 0, 0.6832, 0.7476], ["S", "2a", 0, 0.1975, 0.7792]], "relaxed_in": "r²SCAN+rVV10", "starting_structure": "a calculated one, made by putting other elements into a structure from the Materials Project or the Crystallography Open Database and relaxing it with the learned potential PET-OMat"}, "ground_state": {"method": "r²SCAN+rVV10", "program": "dft", "energy_above_hull_meV_per_atom": 36, "magnetic_order": "none"}, "notes_on_the_results": {"notes": ["The longitudinal e is largest in size along (x, y, z) = (0.00, 0.82, 0.57), at −0.27 C/m². Of that, +0.58 comes from the electrons with the atoms held, and −0.85 from the atoms' shifts.", "A plate's most nearly longitudinal thickness vibration has a coupling k² of up to 1.4%, with the plate's normal along (x, y, z) = (0.00, 0.80, 0.59). Along it, the static permittivity with the cell held is 10.4, and the stiffness against stretching is 57 GPa. A shear thickness vibration's k² is up to 4.4%, with the normal along b. Its motion is along (x, y, z) = (0.00, 0.00, 1.00), with an e of 0.29 C/m² in size and a stiffness at zero field of 19.2 GPa. The static permittivity along that normal is 10.5.", "In a film that its substrate holds in the plane, the transverse coefficient e₃₁,f, which is the charge on its faces for a stretch in the plane, is up to 0.26 C/m² in size, with the film's normal along (x, y, z) = (0.00, 0.80, 0.61). With that normal, e₃₁,f is +0.26 C/m² for a stretch along (x, y, z) = (0.00, −0.61, 0.80), against +0.13 for one across that. Of the +0.26, −0.49 comes from the electrons with the atoms held, and +0.75 from the atoms' shifts. The harvesting figure e₃₁,f²/ε is up to 0.74 GPa, with the normal along (x, y, z) = (0.00, 0.79, 0.61), where the film's relative permittivity is 10.5.", "In size, the largest longitudinal d is 6.7 pC/N, along (x, y, z) = (0.00, 0.83, 0.55). The largest voltage coefficient g of a plate with electrodes on its faces, which is d over the free crystal's permittivity, both along its normal, is 70.5 mV m/N, along (x, y, z) = (0.00, 0.83, 0.56). The largest shear coefficient of any cut is 14.9 pC/N in size, with the field along b, and the shear in a plane that contains the field. The hydrostatic coefficient, which is the polarisation that an equal pressure on all sides gives, is 0.7 pC/N in size. For a field along the polar axis, in whichever sense gives the larger result, the least of the three principal strain coefficients is −1.6 pC/N.", "The lowest vibration at Γ, at 15 cm⁻¹, is too near zero to tell whether the crystal would distort.", "The remaining notes are on the crystal's structure and ground state.", "In r²SCAN+rVV10, a gap as narrow as this crystal's is often half the real one, or less."]}, "run_times": {"this_property": ["r²SCAN+rVV10 finite-difference Γ-point phonons with their ground state, 2 runs (14 atoms): 4.8 min (112 k-points) and 14 min (420 k-points) on 16 vCPUs (AMD EPYC).", "r²SCAN DFPT permittivity and Born charges with their ground state (14 atoms, 112 k-points, further k-points of its own for the field's response): 88 s on 16 vCPUs (AMD EPYC).", "r²SCAN+rVV10 single point with Berry-phase polarisation, 7 runs (14 atoms, 264 k-points): 21 to 49 s each on 16 vCPUs, summing to 3.8 min.", "Together these used 6.5 vCPU-hours."]}}